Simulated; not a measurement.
{"formula": "ZrGeTeSe3", "space_group": "Cmc2_1", "property": "effective masses", "method": {"name": "r²SCAN+rVV10 without spin–orbit coupling or phonons, as the bare bands' conductivity masses, averaged over each edge's carriers at 300 K", "program": "The DFT code and BoltzTraP2 26.3.1", "known_error": "In our tests against HSE06 with spin–orbit coupling, r²SCAN's mean masses were 8% off for the electrons of 12 semiconductors and 13% off for the holes of nine, which were mostly too light."}, "notes": ["The layers lie in the ac plane.", "A carrier's mass is the harmonic mean over directions.", "The distance to the next band is the least at one k-point, among the states within 0.1 eV of the edge.", "Spin–orbit coupling on its heavy atoms can change the masses markedly.", "Coordinates of k are in the reciprocal axes of the conventional cell.", "The remaining notes are on the crystal's structure and ground state.", "Without spin–orbit coupling, a narrow gap in r²SCAN+rVV10 of a compound of Sb, Te, Hg or Tl can be too wide as well as too narrow."], "structure": {"cell": {"a": 3.82, "b": 16.163, "c": 10.479}, "sites": [["Zr", "4a", 0, 0.154, 0], ["Ge", "4a", 0, 0.2768, 0.194], ["Te", "4a", 0, 0.1117, 0.7153], ["Se", "4a", 0, 0.2332, 0.4192], ["Se", "4a", 0, 0.3958, 0.6766], ["Se", "4a", 0, 0.4676, 0.4803]], "relaxed_in": "r²SCAN+rVV10", "starting_structure": "a calculated one from the Open Quantum Materials Database"}, "values": {"electron_mass_mₑ": 0.75, "electron_masses_by_direction_mₑ": {"along a": 0.38, "along c": 1.4, "along b": 1.6}, "electron_mass_within_layers_mₑ": 0.59, "electron_density_of_states_mass_mₑ": 1.4, "effective_density_of_conduction_states_at_300_K_per_cm3": 4.1e+19, "conduction_bottom_at": "zone-boundary point k = (0, 0, 0.5)", "distance_to_the_next_conduction_band_eV": 0.0, "hole_mass_mₑ": 0.63, "hole_masses_by_direction_mₑ": {"along c": 0.45, "along b": 0.67, "along a": 0.95}, "hole_mass_within_layers_mₑ": 0.61, "hole_density_of_states_mass_mₑ": 0.62, "effective_density_of_valence_states_at_300_K_per_cm3": 1.2e+19, "valence_top_at": "zone-boundary point k = (0, 1, 0)", "distance_to_the_next_valence_band_eV": 0.37}, "ground_state": {"method": "r²SCAN+rVV10", "program": "dft", "energy_above_hull_meV_per_atom": 43, "magnetic_order": "none"}, "notes_on_the_results": {"notes": ["Two bands meet at the conduction bottom, to within 5 meV."]}, "run_times": {"this_property": ["r²SCAN+rVV10 single point with band energies, 6 runs (12 atoms, 80 k-points): from 16 s (bands at 48 k-points) to 93 s (bands at 320 k-points) on 16 vCPUs, summing to 4.0 min.", "r²SCAN+rVV10 single point with band energies (12 atoms, 80 k-points, bands at 1 k-point): 19 s on 4 vCPUs (AMD EPYC).", "BoltzTraP2, band interpolation and Boltzmann transport (12 atoms, 6 bands, 577 irreducible k-points): 18 s on 4 vCPUs (AMD EPYC).", "Together these used 66 vCPU-minutes."]}}